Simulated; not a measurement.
{"material": "Ir(001) on TiN(001) (rock salt structure)", "family": "metal films on conducting carbides and nitrides", "design": {"metal": "Ir(001)", "substrate": "TiN(001)"}, "interface": "Ir(001) on TiN(001) (rock salt structure)", "metal_structure": "fcc", "model": "A clean film on a clean face, at 0 K. It is strained to a common cell with at least six of its atoms to a layer, and never to a smaller one or a multiple of that, even where the two lattices match, so it usually meets the face at many different sites. The work of adhesion is the work to part them, or twice the metal's surface energy if that is less. The contact angle follows from it by the Young–Dupré equation.", "method": "r²SCAN+rVV10 with PAW at 450 eV, in the DFT code. The learned potential PET-MAD searched for the face's reconstruction and the film's placing, and DFT relaxed the lowest that it found, with the ceramic's lower half held and the film's outer layers rigid. There is no dipole correction. Each material's crystal and surface energy, and an insulator's band edges, were calculated once beforehand, and aren't among this design's timed runs.", "check_against_measurements": {"summary": "The work of adhesion was compared with published wetting, mostly read at second hand (Samsonov 1980, Xiao 1996, Nicholas 1998, Frage 2002, and others). Nearly all is of liquid drops, whose works were divided by 0.78, the median ratio of the liquids' measured tensions to the calculated surface energies. Only six pairs on these crystals were scored, too few for a verdict. Changes between Ag, Cu, Co and Ni on TiN were 0.89 J/m² off, against 1.68 for predicting none. The one change of substrate was 2.7 J/m² off, against a single doubtful angle for Co on ZrN, so the least change is supported only for a change of metal. On TiN and TiC, Ag, Cu, Co and Sn came out 0.5 to 1.2 J/m² too high. Pairs that reacted in the laboratory or were disputed were left out, though some are allowed here, such as Co on TiC. The angle was not scored, and the height is unchecked. Those six are all on the rock salt structure. Two that were found later, Cu on Mo₂C and Ag on Ti₂SnC, were missed by 0.1 and 0.2 J/m². The second was calculated to wet fully, so its value is just twice silver's surface energy. The other structures are unchecked, as are films of Sb, Bi and compounds.", "properties": {"work of adhesion": {"bar": "missed, with an error in a change of 1.30 J/m² where at most 0.45 was allowed, on 4 independent changes where 8 were needed", "least_change_taken_as_resolved": "1.5 J/m²"}}}, "work_of_adhesion_J_per_m2": 3.49, "work_to_part_J_per_m2": 3.49, "work_to_part_before_sides_relax_J_per_m2": 5.41, "work_to_part_by_PET_MAD_J_per_m2": 2.11, "contact_angle_degrees": 91, "metal_surface_energy_J_per_m2": 3.55, "ceramic_surface_energy_mean_of_both_faces_J_per_m2": 1.86, "first_layer_above_highest_ceramic_atom_angstrom": 2.12, "first_layer_to_nearest_ceramic_atom": {"Ir–Ti": {"least_angstrom": 2.47, "mean_angstrom": 2.59}, "Ir–N": {"least_angstrom": 2.04, "mean_angstrom": 2.72}}, "area_angstrom2": 80.3, "film_principal_strains": [0.0481, -0.0521], "angle_as_laid_between_film_shortest_in_plane_bond_and_face_shortest_repeat_degrees": 16.7, "k_mesh": [3, 3, 1], "structure_relaxed_by_PET_MAD": {"cell_angstrom": [[-8.963, 0.0, 0.0], [-2.988, -8.963, 0.0], [0.0, 0.0, 25.615]], "elements": ["Ti", "Ti", "Ti", "Ti", "Ti", "Ti", "Ti", "Ti", "Ti", "N", "N", "N", "N", "N", "N", "N", "N", "N", "Ti", "Ti", "Ti", "Ti", "Ti", "Ti", "Ti", "Ti", "Ti", "N", "N", "N", "N", "N", "N", "N", "N", "N", "Ti", "Ti", "Ti", "Ti", "Ti", "Ti", "Ti", "Ti", "Ti", "N", "N", "N", "N", "N", "N", "N", "N", "N", "Ti", "Ti", "Ti", "Ti", "Ti", "Ti", "Ti", "Ti", "Ti", "N", "N", "N", "N", "N", "N", "N", "N", "N", "Ir", "Ir", "Ir", "Ir", "Ir", "Ir", "Ir", "Ir", "Ir", "Ir", "Ir", "Ir", "Ir", "Ir", "Ir", "Ir", "Ir", "Ir", "Ir", "Ir", "Ir", "Ir", "Ir", "Ir", "Ir", "Ir", "Ir", "Ir", "Ir", "Ir", "Ir", "Ir", "Ir", "Ir", "Ir", "Ir", "Ir", "Ir", "Ir", "Ir", "Ir", "Ir", "Ir", "Ir"], "positions_angstrom": [[-7.469, -4.482, 5.66], [-7.469, -1.494, 5.66], [-4.482, -4.482, 5.66], [-4.482, -1.494, 5.66], [-7.469, -7.47, 5.66], [-1.494, -4.482, 5.66], [-1.494, -1.494, 5.66], [-4.482, -7.47, 5.66], [-10.457, -7.47, 5.66], [-8.963, -2.988, 5.5], [-0.0, -0.0, 5.5], [-5.976, -2.988, 5.5], [-5.976, -0.0, 5.5], [-8.963, -5.976, 5.5], [-2.988, -2.988, 5.5], [-2.988, -0.0, 5.5], [-5.976, -5.976, 5.5], [-2.988, -5.976, 5.5], [-8.963, -5.975, 7.657], [-8.963, -2.988, 7.657], [-5.975, -5.975, 7.657], [-5.975, -2.988, 7.657], [-5.975, 0.0, 7.657], [-2.988, -5.975, 7.657], [-2.988, -2.988, 7.657], [-2.988, 0.0, 7.657], [0.0, 0.0, 7.657], [-7.469, -4.482, 7.657], [-7.469, -1.494, 7.657], [-4.482, -4.482, 7.657], [-4.482, -1.494, 7.657], [-7.469, -7.469, 7.657], [-1.494, -4.482, 7.657], [-1.494, -1.494, 7.657], [-4.482, -7.469, 7.657], [-10.457, -7.469, 7.657], [-7.452, -4.461, 9.766], [-7.474, -1.486, 9.776], [-4.48, -4.473, 9.763], [-4.49, -1.492, 9.768], [-7.463, -7.472, 9.745], [-1.492, -4.48, 9.765], [-1.499, -1.499, 9.763], [-4.483, -7.481, 9.757], [-10.467, -7.486, 9.752], [-8.958, -2.981, 9.846], [-0.007, -0.014, 9.833], [-5.977, -2.975, 9.844], [-5.98, -0.005, 9.823], [-8.952, -5.973, 9.805], [-2.982, -2.987, 9.828], [-2.982, -0.01, 9.816], [-5.972, -5.968, 9.8], [-2.982, -5.975, 9.807], [-8.917, -6.028, 11.955], [-8.96, -2.985, 12.029], [-5.902, -5.952, 12.014], [-5.914, -2.942, 12.133], [-6.002, 0.061, 12.074], [-2.973, -6.051, 12.013], [-3.035, -3.014, 12.057], [-3.066, 0.033, 12.037], [-0.073, 0.014, 12.131], [-7.432, -4.464, 11.87], [-7.483, -1.466, 11.898], [-4.496, -4.478, 11.816], [-4.478, -1.477, 11.822], [-7.453, -7.458, 11.787], [-1.478, -4.492, 11.807], [-1.514, -1.518, 11.97], [-4.487, -7.457, 11.781], [-10.455, -7.474, 11.794], [-13.031, -2.95, 14.479], [-10.32, -2.122, 14.162], [-7.566, -1.565, 13.999], [-14.005, -0.524, 14.423], [-15.082, -6.283, 14.516], [-12.546, -5.519, 14.502], [-10.244, -4.753, 13.826], [-16.561, -4.241, 13.982], [-11.334, 0.241, 14.489], [-11.581, -7.973, 14.446], [-17.813, -6.95, 14.438], [-14.982, -2.211, 16.234], [-12.218, -1.374, 16.355], [-9.525, -0.583, 16.308], [-6.831, 0.238, 16.255], [-16.82, -5.415, 16.345], [-14.169, -4.612, 16.305], [-11.309, -3.782, 16.26], [-8.654, -2.993, 16.113], [-16.093, -7.912, 16.321], [-13.316, -7.087, 16.343], [-10.575, -6.222, 16.264], [-13.185, -3.005, 18.198], [-10.469, -2.19, 18.198], [-7.753, -1.375, 18.198], [-14.0, -0.561, 18.198], [-15.086, -6.264, 18.198], [-12.37, -5.45, 18.198], [-9.654, -4.635, 18.198], [-15.901, -3.82, 18.198], [-11.284, 0.254, 18.198], [-11.556, -7.894, 18.198], [-17.802, -7.079, 18.198], [-14.951, -2.19, 20.115], [-12.234, -1.375, 20.115], [-9.518, -0.561, 20.115], [-6.802, 0.254, 20.115], [-16.852, -5.45, 20.115], [-14.136, -4.635, 20.115], [-11.42, -3.82, 20.115], [-8.704, -3.005, 20.115], [-16.037, -7.894, 20.115], [-13.321, -7.079, 20.115], [-10.605, -6.264, 20.115]]}, "structure_relaxed_by_DFT": {"cell_angstrom": [[-8.963, 0.0, 0.0], [-2.988, -8.963, 0.0], [0.0, 0.0, 25.615]], "elements": ["Ti", "Ti", "Ti", "Ti", "Ti", "Ti", "Ti", "Ti", "Ti", "N", "N", "N", "N", "N", "N", "N", "N", "N", "Ti", "Ti", "Ti", "Ti", "Ti", "Ti", "Ti", "Ti", "Ti", "N", "N", "N", "N", "N", "N", "N", "N", "N", "Ti", "Ti", "Ti", "Ti", "Ti", "Ti", "Ti", "Ti", "Ti", "N", "N", "N", "N", "N", "N", "N", "N", "N", "Ti", "Ti", "Ti", "Ti", "Ti", "Ti", "Ti", "Ti", "Ti", "N", "N", "N", "N", "N", "N", "N", "N", "N", "Ir", "Ir", "Ir", "Ir", "Ir", "Ir", "Ir", "Ir", "Ir", "Ir", "Ir", "Ir", "Ir", "Ir", "Ir", "Ir", "Ir", "Ir", "Ir", "Ir", "Ir", "Ir", "Ir", "Ir", "Ir", "Ir", "Ir", "Ir", "Ir", "Ir", "Ir", "Ir", "Ir", "Ir", "Ir", "Ir", "Ir", "Ir", "Ir", "Ir", "Ir", "Ir", "Ir", "Ir"], "positions_angstrom": [[-7.469, -4.482, 5.66], [-7.469, -1.494, 5.66], [-4.482, -4.482, 5.66], [-4.482, -1.494, 5.66], [-7.469, -7.47, 5.66], [-1.494, -4.482, 5.66], [-1.494, -1.494, 5.66], [-4.482, -7.47, 5.66], [-10.457, -7.47, 5.66], [-8.963, -2.988, 5.5], [-0.0, -0.0, 5.5], [-5.976, -2.988, 5.5], [-5.976, -0.0, 5.5], [-8.963, -5.976, 5.5], [-2.988, -2.988, 5.5], [-2.988, -0.0, 5.5], [-5.976, -5.976, 5.5], [-2.988, -5.976, 5.5], [-8.963, -5.975, 7.657], [-8.963, -2.988, 7.657], [-5.975, -5.975, 7.657], [-5.975, -2.988, 7.657], [-5.975, 0.0, 7.657], [-2.988, -5.975, 7.657], [-2.988, -2.988, 7.657], [-2.988, 0.0, 7.657], [0.0, 0.0, 7.657], [-7.469, -4.482, 7.657], [-7.469, -1.494, 7.657], [-4.482, -4.482, 7.657], [-4.482, -1.494, 7.657], [-7.469, -7.469, 7.657], [-1.494, -4.482, 7.657], [-1.494, -1.494, 7.657], [-4.482, -7.469, 7.657], [-10.457, -7.469, 7.657], [-7.443, -4.452, 9.787], [-7.475, -1.48, 9.791], [-4.471, -4.477, 9.769], [-4.498, -1.496, 9.776], [-7.461, -7.472, 9.76], [-1.479, -4.496, 9.785], [-1.507, -1.511, 9.775], [-4.477, -7.48, 9.763], [-10.462, -7.483, 9.765], [-8.958, -2.983, 9.85], [-0.009, -0.01, 9.824], [-5.98, -2.977, 9.829], [-5.978, -0.003, 9.804], [-8.946, -5.975, 9.809], [-2.982, -2.991, 9.816], [-2.981, -0.01, 9.794], [-5.972, -5.971, 9.789], [-2.982, -5.976, 9.797], [-8.901, -6.03, 11.994], [-8.968, -2.977, 12.046], [-5.896, -5.979, 12.047], [-5.903, -2.935, 12.159], [-5.978, 0.067, 12.095], [-2.966, -6.042, 12.058], [-3.057, -3.036, 12.062], [-3.05, 0.012, 12.097], [-0.063, 0.04, 12.11], [-7.418, -4.453, 11.912], [-7.477, -1.462, 11.932], [-4.497, -4.485, 11.753], [-4.465, -1.487, 11.745], [-7.436, -7.482, 11.743], [-1.475, -4.498, 11.826], [-1.514, -1.513, 11.945], [-4.488, -7.456, 11.748], [-10.453, -7.475, 11.747], [-13.219, -2.95, 14.444], [-10.597, -2.129, 14.067], [-7.682, -1.406, 14.021], [-14.092, -0.515, 14.423], [-15.205, -6.245, 14.474], [-12.588, -5.452, 14.476], [-10.212, -4.762, 13.835], [-16.494, -4.054, 14.011], [-11.399, 0.296, 14.478], [-11.677, -7.899, 14.435], [-17.899, -6.995, 14.434], [-15.091, -2.184, 16.205], [-12.304, -1.35, 16.282], [-9.623, -0.553, 16.244], [-6.939, 0.259, 16.206], [-16.924, -5.395, 16.278], [-14.289, -4.585, 16.239], [-11.349, -3.732, 16.163], [-8.739, -2.954, 16.143], [-16.173, -7.882, 16.27], [-13.412, -7.045, 16.28], [-10.657, -6.187, 16.213], [-13.28, -2.972, 18.162], [-10.564, -2.158, 18.162], [-7.847, -1.343, 18.162], [-14.094, -0.528, 18.162], [-15.181, -6.232, 18.162], [-12.465, -5.417, 18.162], [-9.749, -4.602, 18.162], [-15.996, -3.787, 18.162], [-11.378, 0.287, 18.162], [-11.65, -7.861, 18.162], [-17.897, -7.046, 18.162], [-15.045, -2.158, 20.079], [-12.329, -1.343, 20.079], [-9.613, -0.528, 20.079], [-6.897, 0.287, 20.079], [-16.946, -5.417, 20.079], [-14.23, -4.602, 20.079], [-11.514, -3.787, 20.079], [-8.798, -2.972, 20.079], [-16.131, -7.861, 20.079], [-13.415, -7.046, 20.079], [-10.699, -6.232, 20.079]]}, "notes_on_the_results": {"warnings": ["The ceramic's highest atom, from which the height is taken, is one Ti that stands 0.23 Å higher than the top of the bare face. It needn't have risen alone."]}, "run_times": ["search of a film's placings with PET-MAD (116 atoms): 153 s on 16 vCPUs (AMD EPYC).", "r²SCAN+rVV10 relaxation of a slab, 5 runs (44 to 116 atoms): 29 to 714 s each on 16 vCPUs (AMD EPYC, Intel Xeon)."]}